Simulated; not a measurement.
{"formula": "Sc2W4Ge3C3", "space_group": "C2/c", "property": "orbital make-up of the electronic states", "method": {"name": "r²SCAN, with Löwdin's projections of the states", "program": "our DFT code", "known_error": "In our tests on 61 crystals, our DFT code and VASP agreed within 0.05 eV on a centre and 1 point on a share nine times in ten, but another choice of orbitals often changes a share by 10 to 60% of itself, and typically moves a centre by 0.1 eV, or by 0.3 for an early metal's d and 0.7 for a metal's p."}, "notes": ["Our DFT code projects the states on free atoms' orbitals, made orthogonal by Löwdin's method, and our own script averages over energy, so counts and shares are approximate.", "A shell's centre is the mean energy of the middle 80% of its filled states, over all its element's atoms, and its marks are the means around their 10% and 90% points. Its count includes its share of the bonds, so a formally empty shell has one too.", "Energies are from the Fermi level, and states are counted down to −17 eV. A shell may have gaps between its marks, so its centre is a mean and needn't be a level. Weight in a distant band can pull a mark far out, and the centre too.", "Densities of states are of both spins, and are converged to about 5%, except beside narrow peaks and in dips. Those at the Fermi level are averaged over about 0.1 eV, so beside a steep edge they take in its tail.", "The rest of the states lies in shells that aren't named, such as most elements' outer s, or in no orbital, as between the atoms. Most metals' empty p shells aren't projected on, so their neighbours' counts and shares take in part of that weight.", "The d shell of Sc is wide enough to take in part of the neighbours' states, so its weight in the filled states and at the Fermi level can be too high.", "These states are calculated without spin–orbit coupling, which would split W 5d."], "structure": {"cell": {"a": 9.497, "b": 5.527, "c": 13.173, "beta": 104.03}, "sites": [["Sc", "8f", 0.0455, 0.081, 0.8931], ["W", "8f", 0.1098, 0.4087, 0.0817], ["W", "8f", 0.2265, 0.4219, 0.4183], ["Ge", "4e", 0, 0.5323, 0.25], ["Ge", "8f", 0.1923, 0.107, 0.2497], ["C", "4c", 0.25, 0.25, 0], ["C", "8f", 0.0838, 0.2497, 0.5001]], "relaxed_in": "r²SCAN", "starting_structure": "a calculated one from the Open Quantum Materials Database"}, "values": {"filled_shells": {"Sc 3d": {"electrons_per_atom": 2.0, "centre_eV": -3.08, "lower_mark_eV": null, "upper_mark_eV": -0.5}, "W 5d": {"electrons_per_atom": 4.9, "centre_eV": -3.82, "lower_mark_eV": null, "upper_mark_eV": -0.6}, "Ge 4s": {"electrons_per_atom": 1.4, "centre_eV": -9.19, "lower_mark_eV": -11.5, "upper_mark_eV": -4.6}, "Ge 4p": {"electrons_per_atom": 2.9, "centre_eV": -3.74, "lower_mark_eV": -8.1, "upper_mark_eV": -1.1}, "C 2p": {"electrons_per_atom": 3.3, "centre_eV": -5.22, "lower_mark_eV": -7.0, "upper_mark_eV": -2.8}}, "states_at_the_fermi_level_per_eV_per_atom": 0.43, "mean_states_per_eV_per_atom_in_ranges_from_the_fermi_level": {"−1.5 to 0 eV": 0.42, "−0.3 to 0 eV": 0.42, "0 to 0.3 eV": 0.46, "0 to 1.5 eV": 0.46}, "shares_at_the_fermi_level_percent": {"W 5d": 59, "Sc 3d": 15, "Ge 4p": 14, "C 2p": 6, "Ge 4s": 1, "the rest": 5}, "states_at_the_fermi_level_per_eV_per_atom_of_its_element": {"Sc 3d": 0.37, "W 5d": 0.76, "Ge 4s": 0.025, "Ge 4p": 0.24, "C 2p": 0.095}}, "ground_state": {"method": "r²SCAN", "program": "our DFT code", "energy_above_hull_meV_per_atom": 109, "magnetic_order": "none"}, "notes_on_the_results": {"notes": ["Part of Sc 3d lies far down, among the s bands, which pull its lower mark down to −8.7 eV, so that isn't given as a value.", "Part of W 5d lies far down, among the s bands, which pull its lower mark down to −8.7 eV, so that isn't given as a value.", "Within 1.5 eV of the Fermi level the density of states, per eV and atom and averaged over about 0.1 eV, is highest (0.55) at +0.35 eV. Within 1.5 eV of the Fermi level it is lowest (0.29) at the lower end of that range."]}, "run_times": {"this_property": ["Our DFT code, r²SCAN single point with density of states (24 atoms, 8×8×8 k-mesh, 14×14×14 k-mesh for the density of states): 7.2 min on 16 vCPUs (Intel Xeon)."]}}